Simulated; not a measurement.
{"material": "amorphous SiO₂/largely crystalline HfO₂ with an oxide layer of 50% Al and 50% Ce, at 10.9×10¹⁴ cations/cm²", "family": "thinner and thicker dipole layers between amorphous silica and largely crystalline hafnia", "design": {"dopant": "Al", "codopant": "Ce", "share": 50, "cations": 12}, "added_cations_1e14_per_cm2": {"Al": 5.44, "Ce": 5.44}, "method": "Learned potentials made this structure. NEP89 quenched the two films, and PET-MAD relaxed them, and then, with every mass set to 25 u, melted the middle of the stack at 5000 K, held it at 3200 K for 4.5 ps, cooled it to 1400 K in 9 ps and then to 100 K, and relaxed it. r²SCAN at 500 eV (PAW, Γ point, dipole correction) then relaxed it for up to 12 steps, towards 0.12 eV/Å. Atoms tagged 0 stayed where the potentials put them, and those tagged 2 moved as one body. The undoped stacks' and crystalline oxides' values were calculated beforehand in the DFT code, with the same PAW files. A threshold shift is the vacuum step of a blank, which is the same stack with a layer of HfO₂, less this stack's. The blank's layer has as many cations as this one. What HSE06 adds to the blank is taken from a blank with eight. No cell was tested for whether bonds still join the silica to the hafnia.", "check_against_measurements": "At this dose the method failed its check. With La, Al and Y, mean shifts from the blank were 0.37 V off, where predicting no shift gives 0.29, though the three came out in the measured order. From the stack with no layer, which wasn't the check's zero, they were 0.20 V off. The measured values were interpolated or scaled from other doses, and the other elements and quantities are unchecked at this one. Measured with Al alone, in other stacks: +40 mV for each 10¹⁴/cm² (Suarez-Segovia et al., IEEE Electron Device Letters), and +0.12 V for 0.56 nm of its oxide (Zheng et al., IEEE Transactions on Electron Devices, 2022). No measured shift was compared for Ce.", "limits": "There is no silicon channel, gate metal or fixed charge, and the layer was put at the interface by hand. The potentials have no explicit long-range electrostatics. PET-MAD's energies favour large dipoles more than r²SCAN's do, so it probably exaggerates differences between layers. The slab's free faces can set its gap. The melt's height is fixed by an assumed volume for each oxide, which the added thickness mostly repeats.", "note": "This is one small glass. Its step scatters from glass to glass by 0.6 to 1.2 V, depending on the layer, so only the mean of many is a prediction. A state's shares are as the DFT code divides it among the atoms, and another division would give other shares.", "zero_of_the_shifts": "The blank only adds HfO₂ to HfO₂, which should shift nothing, yet its vacuum step lies 0.41 ± 0.05 V from that of the stack with no layer, for an unknown cause. So the zero of these shifts is unsure by about that much, and those from the blank were mostly more negative than the measured ones.", "threshold_shift_of_all_cells_V": {"mean": -0.475, "standard_error": 0.065, "cells": 122, "mean_from_the_stack_with_no_layer": -0.058}, "r2SCAN": {"vacuum_step_hafnia_less_silica_eV": -0.917, "slab_gap_eV": 0.415, "highest_filled_state_shares": {"Si": 0.0, "O": 0.96, "Hf": 0.04, "Ce": 0.0, "Al": 0.0}, "lowest_empty_state_shares": {"Si": 0.0, "O": 0.03, "Hf": 0.0, "Ce": 0.97, "Al": 0.0}, "threshold_shift_V": -0.588, "largest_force_left_eV_per_angstrom": 0.171, "dopants": {"Al": {"effective_coordination_number": 4.17, "oxygen_bond_angstrom": 1.8, "share_of_its_oxygens_on_Si": 0.48, "share_of_its_oxygens_on_Hf": 0.48}, "Ce": {"effective_coordination_number": 4.62, "oxygen_bond_angstrom": 2.201, "share_of_its_oxygens_on_Si": 0.67, "share_of_its_oxygens_on_Hf": 0.4}}, "Si_O_Si_bridges": 34, "oxygens_on_one_Si": 28, "O_O_bonds": 0}, "structure_from_the_learned_potentials": {"cell_angstrom": [10.5, 10.5, 30.0], "elements": "Si O Si O O O O O O Si O O Si O O O Si O O O Si O O O Si O O O O O Si O Si Si Si Si Si Si O O O O O Si Si O O O Si O O Si O Si Si O O Si O Si O O O O Si O O O O O Si O O Hf O O O O O O O O Hf Hf O Hf O O Hf O O O O O O O O O Hf Hf Hf Hf Hf Hf Hf O Hf O O O O O Hf Hf Hf Hf O O O Hf O O O Hf O O O Hf O O O O O Hf Hf O O O O Hf O Hf O O Ce O O O O O O Ce O O O Ce Al O O O O Al O Ce Ce O O O Al Al O O O Al Al Ce O", "tags": "001010011000010001111111000001010000111000110110110101100110010001101110211221221112112121212112221212111221111211212211222211222212122112121221111111111111111111111111111111111", "positions_angstrom": [[4.132, 8.754, 5.815], [2.688, 8.373, 5.113], [4.326, 3.036, 16.082], [7.721, 10.191, 6.176], [3.33, 3.548, 12.772], [3.812, 10.216, 6.422], [1.936, 1.716, 5.933], [4.39, 2.232, 10.132], [9.991, 1.995, 17.104], [5.612, 3.394, 6.526], [0.353, 2.418, 8.023], [10.269, 0.332, 6.529], [8.254, 7.881, 8.35], [9.544, 2.994, 10.16], [8.756, 3.938, 7.785], [3.432, 5.638, 8.233], [9.342, 2.672, 8.616], [1.029, 4.518, 12.0], [3.436, 4.356, 16.32], [4.698, 10.082, 9.703], [3.274, 5.808, 15.571], [5.922, 4.349, 10.698], [1.379, 1.786, 12.261], [1.465, 6.15, 9.837], [0.407, 1.832, 6.484], [3.043, 1.366, 8.202], [9.001, 9.326, 8.333], [4.945, 4.82, 6.103], [0.233, 7.231, 5.434], [3.195, 6.117, 11.817], [9.237, 6.753, 5.873], [3.471, 7.873, 9.654], [8.638, 3.799, 6.158], [2.546, 6.866, 8.858], [3.883, 5.871, 6.678], [1.753, 7.31, 5.96], [1.661, 5.978, 11.454], [7.808, 6.364, 14.497], [6.905, 1.985, 10.323], [9.83, 2.774, 5.657], [2.514, 5.866, 5.783], [5.71, 3.415, 8.131], [4.358, 5.898, 14.376], [3.641, 8.598, 16.426], [7.04, 8.724, 5.957], [7.23, 5.655, 13.131], [9.073, 3.472, 13.244], [8.46, 1.379, 8.138], [5.756, 3.043, 9.77], [2.429, 0.428, 10.536], [4.424, 7.41, 6.703], [10.42, 8.549, 11.906], [5.634, 8.903, 5.152], [4.431, 8.707, 10.631], [1.769, 3.237, 12.888], [9.16, 6.843, 7.496], [8.917, 5.226, 5.445], [3.688, 0.868, 9.625], [8.006, 7.456, 9.855], [3.354, 1.25, 6.634], [6.888, 8.104, 7.478], [0.562, 7.028, 12.047], [7.098, 3.296, 5.861], [4.581, 2.198, 6.122], [8.854, 0.055, 7.288], [10.447, 9.234, 10.421], [6.65, 1.602, 13.025], [1.863, 7.658, 7.58], [5.702, 7.861, 11.215], [3.654, 9.156, 11.984], [7.32, 1.089, 11.631], [8.114, 7.74, 5.21], [9.194, 1.744, 24.833], [2.166, 3.466, 20.214], [3.844, 4.05, 19.523], [6.384, 1.741, 24.883], [9.194, 5.246, 24.83], [2.69, 8.784, 21.262], [1.454, 3.492, 23.071], [3.95, 8.742, 24.834], [0.148, 4.283, 19.714], [2.119, 5.217, 21.292], [7.289, 0.146, 20.28], [10.489, 10.49, 24.46], [7.777, 1.845, 21.172], [9.073, 3.484, 20.706], [3.945, 1.748, 24.829], [7.968, 5.138, 21.221], [7.822, 1.743, 23.36], [3.842, 6.984, 16.598], [3.986, 6.992, 22.874], [5.79, 5.49, 17.947], [9.2, 8.744, 24.834], [3.577, 0.905, 18.683], [4.956, 9.181, 17.27], [3.942, 5.246, 24.834], [6.384, 5.242, 24.884], [3.979, 3.499, 22.874], [9.83, 2.797, 15.079], [5.239, 6.993, 24.46], [8.607, 0.445, 16.693], [2.573, 5.244, 23.358], [3.471, 0.044, 20.532], [1.886, 7.062, 20.546], [9.675, 8.304, 18.31], [6.705, 3.493, 23.07], [10.491, 6.993, 24.455], [5.379, 10.322, 19.912], [2.332, 9.305, 16.952], [1.527, 10.417, 19.664], [10.478, 1.956, 20.923], [9.231, 3.492, 22.876], [7.11, 4.098, 17.294], [7.188, 6.918, 20.667], [7.821, 5.243, 23.36], [5.269, 0.709, 17.61], [9.234, 10.491, 22.876], [1.135, 5.243, 24.881], [7.191, 0.871, 18.303], [0.088, 0.06, 20.979], [1.134, 1.742, 24.887], [6.391, 8.744, 24.885], [6.708, 10.492, 23.068], [5.234, 3.493, 24.458], [0.889, 9.686, 12.618], [1.528, 2.81, 18.351], [6.71, 6.994, 23.073], [5.242, 10.491, 24.458], [1.458, 10.493, 23.072], [3.984, 10.49, 22.877], [0.174, 7.842, 20.007], [9.234, 6.994, 22.874], [10.285, 9.985, 17.298], [2.577, 8.744, 23.36], [2.57, 1.743, 23.36], [7.5, 8.817, 21.256], [9.166, 10.123, 19.724], [1.46, 6.995, 23.066], [5.387, 6.628, 20.251], [10.485, 3.492, 24.46], [8.469, 3.622, 18.673], [7.826, 8.743, 23.361], [1.141, 8.741, 24.883], [10.298, 7.071, 17.028], [5.258, 9.886, 13.618], [5.267, 3.223, 14.768], [3.983, 8.868, 14.877], [8.852, 8.274, 12.283], [7.448, 5.607, 15.951], [9.426, 6.171, 14.38], [10.203, 4.402, 16.466], [4.873, 4.987, 12.573], [2.956, 6.648, 19.045], [5.488, 2.844, 17.307], [7.977, 9.025, 17.121], [1.655, 0.778, 17.507], [0.111, 5.988, 15.732], [1.758, 6.072, 15.184], [2.744, 1.758, 21.245], [3.765, 0.679, 13.375], [6.791, 10.052, 11.563], [4.416, 5.646, 19.147], [7.032, 7.764, 14.794], [6.546, 7.487, 17.012], [9.041, 4.887, 11.95], [9.218, 0.915, 14.885], [6.326, 0.6, 15.653], [3.638, 1.581, 16.256], [2.471, 0.022, 12.349], [7.42, 8.397, 11.23], [7.79, 2.925, 15.749], [1.155, 3.189, 14.375], [8.917, 0.936, 11.743], [6.625, 2.095, 14.7], [10.36, 3.551, 18.033], [0.147, 0.831, 10.666], [7.958, 7.18, 18.861]]}, "structure_after_r2SCAN": {"cell_angstrom": [10.5, 10.5, 30.0], "elements": "Si O Si O O O O O O Si O O Si O O O Si O O O Si O O O Si O O O O O Si O Si Si Si Si Si Si O O O O O Si Si O O O Si O O Si O Si Si O O Si O Si O O O O Si O O O O O Si O O Hf O O O O O O O O Hf Hf O Hf O O Hf O O O O O O O O O Hf Hf Hf Hf Hf Hf Hf O Hf O O O O O Hf Hf Hf Hf O O O Hf O O O Hf O O O Hf O O O O O Hf Hf O O O O Hf O Hf O O Ce O O O O O O Ce O O O Ce Al O O O O Al O Ce Ce O O O Al Al O O O Al Al Ce O", "tags": "001010011000010001111111000001010000111000110110110101100110010001101110211221221112112121212112221212111221111211212211222211222212122112121221111111111111111111111111111111111", "positions_angstrom": [[4.132, 8.754, 5.815], [2.688, 8.373, 5.113], [4.104, 3.507, 15.959], [7.721, 10.191, 6.176], [3.13, 3.823, 12.927], [3.812, 10.216, 6.422], [1.936, 1.716, 5.933], [4.336, 2.327, 10.155], [9.685, 2.608, 17.098], [5.612, 3.394, 6.526], [0.353, 2.418, 8.023], [10.269, 0.332, 6.529], [8.254, 7.881, 8.35], [9.552, 2.984, 10.144], [8.756, 3.938, 7.785], [3.432, 5.638, 8.233], [9.342, 2.672, 8.616], [0.86, 4.727, 12.054], [3.208, 4.836, 16.148], [4.615, 10.176, 9.739], [3.069, 6.328, 15.474], [5.734, 4.48, 10.726], [1.309, 1.98, 12.397], [1.418, 6.185, 9.819], [0.407, 1.832, 6.484], [3.043, 1.366, 8.202], [9.001, 9.326, 8.333], [4.945, 4.82, 6.103], [0.233, 7.231, 5.434], [3.096, 6.294, 11.825], [9.237, 6.753, 5.873], [3.41, 7.928, 9.672], [8.638, 3.799, 6.158], [2.546, 6.866, 8.858], [3.883, 5.871, 6.678], [1.753, 7.31, 5.96], [1.589, 6.09, 11.433], [7.544, 6.98, 14.604], [6.878, 2.161, 10.354], [9.83, 2.774, 5.657], [2.514, 5.866, 5.783], [5.71, 3.415, 8.131], [4.194, 6.387, 14.315], [3.35, 9.116, 16.464], [7.04, 8.724, 5.957], [7.034, 6.228, 13.231], [8.883, 4.15, 13.274], [8.46, 1.379, 8.138], [5.684, 3.164, 9.788], [2.356, 0.597, 10.594], [4.424, 7.41, 6.703], [10.374, 8.767, 11.914], [5.634, 8.903, 5.152], [4.346, 8.806, 10.648], [1.585, 3.463, 12.989], [9.16, 6.843, 7.496], [8.917, 5.226, 5.445], [3.624, 0.969, 9.661], [8.011, 7.522, 9.897], [3.354, 1.25, 6.634], [6.888, 8.104, 7.478], [0.474, 7.204, 11.972], [7.098, 3.296, 5.861], [4.581, 2.198, 6.122], [8.854, 0.055, 7.288], [10.298, 9.502, 10.49], [6.487, 1.876, 13.03], [1.863, 7.658, 7.58], [5.679, 8.026, 11.136], [3.608, 9.267, 12.021], [7.269, 1.323, 11.704], [8.114, 7.74, 5.21], [8.937, 2.524, 24.806], [1.834, 4.198, 20.199], [3.512, 4.767, 19.48], [6.128, 2.522, 24.856], [8.938, 6.026, 24.804], [2.431, 9.55, 21.238], [1.198, 4.273, 23.045], [3.693, 9.523, 24.807], [-0.141, 5.042, 19.646], [1.838, 5.969, 21.261], [7.045, 0.909, 20.286], [10.232, 11.271, 24.433], [7.532, 2.62, 21.146], [8.801, 4.266, 20.69], [3.688, 2.529, 24.802], [7.677, 5.898, 21.199], [7.565, 2.524, 23.333], [3.563, 7.483, 16.58], [3.729, 7.772, 22.847], [5.479, 6.066, 17.927], [8.944, 9.525, 24.807], [3.296, 1.565, 18.634], [4.641, 9.724, 17.338], [3.685, 6.026, 24.808], [6.127, 6.022, 24.858], [3.723, 4.28, 22.847], [9.523, 3.399, 15.118], [4.982, 7.773, 24.433], [8.296, 1.055, 16.772], [2.316, 6.024, 23.331], [3.2, 0.796, 20.51], [1.626, 7.818, 20.548], [9.425, 8.941, 18.312], [6.448, 4.274, 23.044], [10.235, 7.773, 24.429], [5.129, 11.08, 19.878], [2.043, 9.852, 16.956], [1.241, 11.156, 19.642], [10.251, 2.768, 20.909], [8.974, 4.272, 22.85], [6.797, 4.658, 17.304], [6.889, 7.672, 20.696], [7.565, 6.024, 23.333], [5.011, 1.275, 17.627], [8.977, 11.272, 22.849], [0.878, 6.024, 24.854], [6.935, 1.588, 18.311], [-0.172, 0.87, 20.974], [0.878, 2.522, 24.86], [6.134, 9.525, 24.859], [6.451, 11.272, 23.041], [4.977, 4.274, 24.431], [0.861, 9.796, 12.714], [1.213, 3.429, 18.366], [6.453, 7.775, 23.046], [4.985, 11.272, 24.431], [1.201, 11.274, 23.045], [3.728, 11.27, 22.85], [-0.095, 8.563, 20.013], [8.978, 7.775, 22.847], [10.006, 10.59, 17.25], [2.32, 9.524, 23.333], [2.314, 2.524, 23.334], [7.234, 9.577, 21.22], [8.922, 10.896, 19.706], [1.204, 7.775, 23.039], [5.141, 7.441, 20.044], [10.228, 4.272, 24.433], [8.197, 4.262, 18.653], [7.569, 9.524, 23.334], [0.884, 9.522, 24.856], [10.051, 7.692, 17.037], [5.214, 10.173, 13.688], [5.113, 3.609, 14.674], [3.744, 9.373, 14.927], [8.795, 8.34, 12.257], [7.212, 6.26, 16.051], [9.183, 6.784, 14.44], [9.982, 5.006, 16.443], [4.747, 5.168, 12.64], [2.673, 7.4, 19.028], [5.196, 3.403, 17.245], [7.648, 9.651, 17.237], [1.404, 1.393, 17.459], [-0.078, 6.595, 15.779], [1.533, 6.608, 15.113], [2.473, 2.506, 21.21], [3.738, 0.935, 13.26], [6.805, 10.253, 11.612], [4.092, 6.348, 19.101], [6.795, 8.399, 14.819], [6.254, 8.07, 17.176], [8.962, 5.758, 12.203], [8.678, 1.593, 14.895], [6.137, 1.104, 15.744], [3.406, 2.064, 16.169], [2.442, 0.134, 12.366], [7.347, 8.606, 11.169], [7.483, 3.624, 15.717], [0.892, 3.464, 14.442], [8.849, 1.221, 11.973], [6.541, 2.489, 14.685], [10.081, 4.176, 18.03], [0.07, 1.122, 10.824], [7.726, 7.802, 18.903]]}, "run_times": ["melt and quench of 2 cells with the learned potential PET-MAD, 64 runs (177 atoms): 2,208 to 4,843 s each on 4 vCPUs (AMD EPYC, Intel Xeon).", "r²SCAN relaxation, 127 runs (177 atoms): 506 to 12,526 s each on 16 vCPUs (AMD EPYC, Intel Xeon).", "HSE06 single point, 4 runs (177 atoms): 598 to 713 s each on 16 vCPUs (AMD EPYC).", "r²SCAN relaxation, with no result as it passed its time limit: 21,604 s on 16 vCPUs (AMD EPYC)."]}